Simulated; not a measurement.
{"material": "amorphous Si₇₅Zr₁₈Al₇ oxynitride with 50% N", "family": "silicate glasses and oxynitrides", "design": {"base": "Si", "second": "Zr", "second_percent": 18, "third": "Al", "third_percent": 7, "fourth": null, "fourth_percent": 0, "nitrogen": 50}, "nominal_atomic_percent": {"Al": 2.72, "N": 30.56, "O": 30.56, "Si": 29.16, "Zr": 7.0}, "method": "One cell of this glass, which learned potentials quenched from the melt and DFT then relaxed. One cell's values scatter about the glass's. Springs kept the hot anions from pairing. So fast a quench leaves more disorder than a real glass has, and the composition may really crystallise or unmix. VASP then calculated the cells in r²SCAN+rVV10 at one k-point, without spin. A cell counts as relaxed if no force is over 0.15 eV/Å. A learned potential proposes how the ions follow a strain or a field, and directions in which it slides are pinned. That can leave one cell's modulus a fifth too high. The moduli are Voigt's averages, an upper bound. Neighbours are counted within 1.32 times the cation's usual distance to its three nearest anions, and their means are over the cations. The mean bond length averages each kind of bond's median. The formation energy is from the elements' crystals and molecules, whose runs had their own cutoff and k-meshes, with no correction. The electrons' responses are plain r²SCAN's. The spectrum is of independent electrons on a finer mesh, with the empty bands raised by HSE06's shift. Tauc's line is fitted where α is 30,000 to 200,000 per cm, and no gap is given where it ends well below the cells' lowest transitions. The index is at 633 nm, from ε∞ in a finite field, with that spectrum's dispersion.", "check_against_measurements": {"summary": "Against measurements on dense films and bulk glasses of oxides and oxynitrides, this method's mean error, and its root-mean-square error in a change, were: density 1% low and 5% (45 cases); Young's modulus 18% low and 21% (29 cases); index 1% high and 3% (34 cases); dielectric constant κ 3% low and 37% (76 cases); Tauc gap 13% low and 23% (31 cases, and 1 with no value). Over amorphous materials of all sorts, they were 1% high and 2% for 50 bond lengths, and 1% high and 13% for 53 coordination numbers. No formation energy or thermal conductivity was compared.", "properties": {"density": {"bar": "met", "least_change_taken_as_resolved": "12%"}, "Young's modulus": {"bar": "missed, with an error in a change of 21% (23% among films), against a bar of 11% and 64% for predicting no change", "least_change_taken_as_resolved": "26%"}, "refractive index": {"bar": "missed, with an error in a change of 4.1% among films, against a bar of 3.5% and 19% for predicting no change", "least_change_taken_as_resolved": "7%"}, "dielectric constant κ": {"bar": "missed, with an error in a change of 37% (45% among films), against a bar of 15% and 90% for predicting no change", "least_change_taken_as_resolved": "45%"}, "Tauc gap": {"bar": "missed, with an error in a change of 23%, against a bar of 9% and 39% for predicting no change", "least_change_taken_as_resolved": "26%"}, "mean bond length": {"bar": "missed, with an error in a change of 2.7% among films, against a bar of 2% and 22% for predicting no change", "least_change_taken_as_resolved": "4%"}, "mean coordination number": {"bar": "missed, with an error in a change of 13% (15% among films), against a bar of 10% and 69% for predicting no change", "least_change_taken_as_resolved": "17%"}}}, "atoms_in_the_cell": {"Al": 2, "N": 30, "O": 30, "Si": 29, "Zr": 7}, "density_g_per_cm3": 3.431, "youngs_modulus_gpa": 152.223, "mean_coordination": 4.289, "mean_bond_length_angstrom": 1.806, "formation_energy_ev_per_atom": -2.071, "bulk_modulus_gpa": 117.898, "shear_modulus_gpa": 59.239, "failures": [], "structure_from_the_learned_potential": {"cubic_cell_side_angstrom": 10.544, "positions_angstrom": {"Al": [[9.205, 3.19, 7.702], [5.255, 6.7, 2.079]], "N": [[8.754, 6.717, 0.388], [10.37, 9.171, 1.52], [3.367, 6.744, 2.563], [7.074, 4.222, 10.377], [7.352, 2.858, 2.439], [0.691, 6.669, 7.196], [2.976, 2.806, 6.143], [1.742, 2.99, 0.15], [8.492, 10.239, 6.067], [9.193, 5.047, 8.472], [9.053, 5.459, 5.767], [7.074, 1.216, 0.114], [1.325, 5.992, 4.503], [6.173, 8.817, 7.145], [3.694, 4.115, 8.775], [8.791, 7.809, 7.468], [0.26, 9.918, 4.349], [0.975, 6.91, 1.33], [6.776, 6.063, 7.762], [6.787, 7.752, 2.494], [5.245, 4.185, 6.572], [5.027, 2.955, 0.614], [5.84, 6.872, 0.251], [1.158, 1.24, 2.451], [0.675, 1.228, 5.811], [5.622, 1.682, 5.663], [9.565, 2.104, 3.892], [5.335, 9.701, 9.755], [0.436, 9.479, 7.177], [7.93, 2.83, 6.444]], "O": [[7.83, 10.217, 8.601], [6.12, 9.706, 4.386], [5.059, 9.679, 1.93], [3.887, 4.882, 4.333], [2.0, 4.114, 2.616], [6.073, 2.397, 8.411], [1.751, 1.73, 8.221], [0.116, 8.044, 9.481], [6.625, 4.686, 4.443], [3.3, 0.369, 5.0], [0.747, 0.49, 10.331], [1.176, 5.104, 9.291], [5.6, 5.035, 2.253], [9.932, 2.328, 9.008], [7.661, 9.107, 0.376], [5.307, 6.715, 5.505], [4.548, 7.321, 8.158], [7.471, 0.116, 2.629], [9.434, 1.355, 1.301], [0.451, 3.755, 7.044], [4.021, 2.246, 3.465], [3.235, 8.355, 0.393], [9.724, 7.395, 3.915], [2.914, 5.493, 6.679], [3.368, 0.475, 0.643], [9.783, 4.776, 3.362], [2.529, 8.007, 5.592], [3.552, 9.747, 7.817], [9.691, 4.162, 0.601], [3.204, 5.658, 0.142]], "Si": [[8.68, 5.069, 10.291], [2.482, 4.365, 9.906], [10.442, 8.068, 7.877], [10.178, 10.283, 5.943], [3.651, 4.089, 7.106], [7.822, 9.238, 7.297], [1.934, 6.571, 6.02], [5.769, 7.163, 6.977], [6.367, 9.336, 2.84], [0.337, 5.199, 7.969], [6.973, 10.208, 9.965], [5.274, 5.113, 5.128], [2.62, 6.955, 1.034], [6.258, 2.585, 10.001], [8.384, 6.122, 7.237], [1.463, 2.374, 6.757], [4.879, 9.008, 8.291], [7.829, 1.428, 1.649], [6.246, 3.81, 1.533], [6.254, 2.791, 6.803], [4.009, 1.817, 5.033], [10.29, 7.726, 0.492], [0.175, 0.265, 1.284], [0.371, 1.074, 4.015], [0.865, 1.917, 9.583], [4.212, 9.664, 0.543], [2.645, 5.398, 3.432], [10.088, 5.934, 4.497], [7.298, 7.563, 0.837]], "Zr": [[5.378, 5.546, 9.384], [2.341, 9.847, 6.31], [0.099, 3.297, 2.091], [7.27, 0.735, 4.778], [8.33, 3.731, 4.464], [3.233, 2.161, 1.63], [0.768, 8.223, 3.198]]}}, "structure_relaxed_by_dft": {"cubic_cell_side_angstrom": 10.523, "positions_angstrom": {"Al": [[9.178, 3.175, 7.684], [5.231, 6.702, 2.094]], "N": [[8.726, 6.699, 0.39], [10.35, 9.15, 1.52], [3.346, 6.748, 2.564], [7.039, 4.223, 10.347], [7.332, 2.856, 2.441], [0.685, 6.658, 7.175], [2.977, 2.784, 6.122], [1.735, 2.982, 0.145], [8.483, 10.208, 6.039], [9.162, 5.03, 8.452], [9.034, 5.452, 5.754], [7.05, 1.222, 0.117], [1.328, 6.002, 4.495], [6.161, 8.81, 7.126], [3.704, 4.106, 8.77], [8.771, 7.796, 7.459], [0.268, 9.877, 4.33], [0.961, 6.888, 1.336], [6.745, 6.054, 7.751], [6.779, 7.733, 2.511], [5.241, 4.165, 6.549], [5.007, 2.942, 0.623], [5.814, 6.875, 0.272], [1.154, 1.232, 2.446], [0.679, 1.215, 5.78], [5.613, 1.668, 5.642], [9.514, 2.066, 3.876], [5.339, 9.68, 9.748], [0.45, 9.46, 7.168], [7.917, 2.811, 6.421]], "O": [[7.825, 10.21, 8.578], [6.1, 9.71, 4.388], [5.034, 9.646, 1.943], [3.871, 4.874, 4.328], [1.996, 4.105, 2.612], [6.055, 2.373, 8.384], [1.751, 1.723, 8.193], [0.122, 8.009, 9.468], [6.61, 4.662, 4.419], [3.287, 0.355, 4.949], [0.746, 0.48, 10.304], [1.175, 5.086, 9.255], [5.562, 5.032, 2.246], [9.915, 2.321, 8.984], [7.666, 9.091, 0.382], [5.301, 6.697, 5.486], [4.522, 7.328, 8.142], [7.454, 0.115, 2.619], [9.416, 1.355, 1.285], [0.445, 3.741, 7.011], [4.041, 2.252, 3.451], [3.216, 8.345, 0.387], [9.701, 7.376, 3.891], [2.903, 5.459, 6.674], [3.357, 0.477, 0.641], [9.793, 4.751, 3.364], [2.574, 7.991, 5.635], [3.563, 9.785, 7.819], [9.657, 4.15, 0.593], [3.189, 5.649, 0.147]], "Si": [[8.645, 5.059, 10.265], [2.475, 4.354, 9.883], [10.422, 8.053, 7.867], [10.166, 10.242, 5.926], [3.653, 4.063, 7.099], [7.812, 9.228, 7.277], [1.943, 6.56, 6.023], [5.751, 7.161, 6.957], [6.351, 9.313, 2.848], [0.327, 5.185, 7.94], [6.976, 10.194, 9.948], [5.265, 5.093, 5.113], [2.602, 6.948, 1.032], [6.229, 2.586, 9.974], [8.353, 6.115, 7.221], [1.46, 2.362, 6.726], [4.878, 9.014, 8.275], [7.812, 1.431, 1.642], [6.216, 3.802, 1.543], [6.243, 2.775, 6.78], [4.008, 1.799, 5.015], [10.256, 7.711, 0.498], [0.176, 0.26, 1.281], [0.358, 1.054, 3.995], [0.867, 1.906, 9.559], [4.206, 9.645, 0.54], [2.635, 5.393, 3.425], [10.07, 5.925, 4.493], [7.283, 7.554, 0.854]], "Zr": [[5.348, 5.571, 9.373], [2.355, 9.844, 6.312], [0.089, 3.291, 2.077], [7.273, 0.74, 4.761], [8.319, 3.727, 4.454], [3.232, 2.159, 1.633], [0.792, 8.189, 3.197]]}}, "run_times": ["melt and quench on the learned potential PET-MAD-S 1.6 (with VASP's single points, to correct its pressure), 6 runs (98 to 103 atoms): 6,347 to 6,749 s each on 4 vCPUs (AMD EPYC).", "r²SCAN+rVV10 relaxation in VASP, 6 runs (98 to 103 atoms): 183 to 300 s each on 16 vCPUs (AMD EPYC, Intel Xeon).", "r²SCAN response to a field in VASP, 4 runs (98 to 103 atoms): 669 to 1,066 s each on 16 vCPUs (AMD EPYC, Intel Xeon).", "r²SCAN+rVV10 force constants in VASP, 4 runs (98 to 103 atoms): 310 to 477 s each on 16 vCPUs (AMD EPYC, Intel Xeon).", "r²SCAN+rVV10 elastic constants in VASP, 6 runs (98 to 103 atoms): 451 to 925 s each on 16 vCPUs (AMD EPYC, Intel Xeon).", "HSE06 levels in VASP, 4 runs (98 to 103 atoms): 91 to 115 s each on 16 vCPUs (AMD EPYC, Intel Xeon).", "r²SCAN optical spectrum in VASP, 4 runs (98 to 103 atoms): 283 to 577 s each on 16 vCPUs (Intel Xeon)."]}